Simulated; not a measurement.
{"formula": "Na3MnV3S8", "space_group": "R-3m", "property": "magnetic ground state among collinear orders", "method": {"name": "r²SCAN", "program": "dft", "known_error": "On insulators without a U in our tests, it told rightly whether a magnet has a net moment or is an antiferromagnet in 124 of 135, missed measured ordered moments by 0.4 μB on average, and gave an order to 9 of 22 that really have none. Its competing phases and elements may have used any of our builds. Put on one zero, their energies agreed within 0.13 meV per atom in nine of ten, but about one magnetic run in fifty ended in another state."}, "notes": ["The moments are spins alone, and a site's is that within a sphere whose radius is about 0.4 of its atom's shortest bond.", "A label such as S1 counts that element's sites, in the structure's order."], "caution": "Some of these results are doubtful; see the notes after them.", "structure": {"cell": {"a": 7.036, "c": 19.909}, "sites": [["Na", "9d", 0.5, 0, 0.5], ["Mn", "3a", 0, 0, 0], ["V", "9e", 0.5, 0, 0], ["S", "6c", 0, 0, 0.2653], ["S", "18h", 0.1635, 0.8365, 0.0668]], "relaxed_in": "r²SCAN", "starting_structure": "a calculated one from the Alexandria database"}, "values": {"magnetic_order": "ferromagnetic", "kind_of_order_is_decided_in_this_method": true, "net_moment_μB_per_formula_unit": 9.0, "magnetisation_T": 0.37, "site_moments_μB": {"Mn": 3.32, "V": 1.7, "S1": -0.06, "S2": -0.06}, "list_of_orders": [{"order": "parallel spins", "energy_meV_per_magnetic_atom": 0}, {"order": "spins opposed in none of the Mn–V pairs at 3.52 Å, none at 6.09 Å and all at 6.94 Å", "energy_meV_per_magnetic_atom": 1.0}, {"order": "spins opposed in 1/3 of the Mn–V pairs at 3.52 Å, 2/3 at 6.09 Å and 1/3 at 6.94 Å", "energy_meV_per_magnetic_atom": 21}, {"order": "spins opposed in 1/3 of the Mn–V pairs at 3.52 Å, 1/3 at 6.09 Å and 2/3 at 6.94 Å", "energy_meV_per_magnetic_atom": 27}, {"order": "spins opposed in all of the Mn–V pairs at 3.52 Å, all at 6.09 Å and none at 6.94 Å", "energy_meV_per_magnetic_atom": 59}, {"order": "Mn opposed to V (spins opposed in all of the Mn–V pairs at 3.52 Å, all at 6.09 Å and all at 6.94 Å)", "energy_meV_per_magnetic_atom": 66}]}, "ground_state": {"method": "r²SCAN", "program": "dft", "energy_above_hull_meV_per_atom": 0}, "notes_on_the_results": {"notes": ["By their coarse meshes of k-points, the list's energies can be several meV off.", "This is the lowest state found from 11 collinear starts. The list's distances and energies, per Mn or V atom, are from rougher runs with fewer k-points, on the structure relaxed from parallel spins. With the full k-points, and relaxed only where that promised a gain, the best other state lies 1.1 meV per Mn or V atom higher. The list leaves out further states, from +30 up.", "Calculated moments can open a gap as narrow as this crystal's in one that is really a metal, as r²SCAN's do in TaSe₂, though a real gap may also be wider."]}}